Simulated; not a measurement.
{"formula": "Ca(OH)2", "space_group": "P-3m1", "property": "the phonon spectrum, its stability, and the vibrational entropy and zero-point energy", "method": {"name": "harmonic phonons, starting from the crystal as relaxed in r²SCAN+rVV10", "program": "dft", "settings": {"functional": "r2SCAN"}, "run_in": "r²SCAN+rVV10", "as_run": ["Harmonic phonons with r²SCAN+rVV10, by frozen waves at 13 distinct wavevectors, interpolated by phonopy from a superlattice that is at least 14 Å across. One more wave was calculated, where the interpolation was imaginary. The LO–TO splitting is from Born charges and ε∞ found by perturbation theory with r²SCAN."], "by_quantity": ["highest phonon at Γ without LO–TO splitting: r²SCAN+rVV10, harmonic"], "in_general": "Force constants come from frozen waves, after relaxing the crystal again if the functional is another, and the LO–TO splitting from Born charges. Anharmonicity is left out, so a structure that heat keeps stable can have imaginary modes. Soft modes depend strongly on the cell, and therefore on the functional. Nine in ten simple crystals' entropies lie within 6% of measured ones (76 tests; CRC Handbook; Robie and Hemingway, 1995). The DFT code gives the forces and Born charges. Our own scripts find the force constants and frequencies at the calculated wavevectors. phonopy interpolates between them, and the scripts sum over its modes."}, "caution": "Some of these results are doubtful; see the notes after them.", "values": {"has_no_imaginary_phonon_by_r²SCAN+rVV10": null, "lowest_optical_phonon_at_Γ_(negative_if_imaginary)_by_r²SCAN+rVV10_in_cm⁻¹": 260, "highest_phonon_at_Γ_without_the_LO_shift_by_r²SCAN+rVV10_in_cm⁻¹": 3790, "lowest_phonon_among_the_waves_that_double_the_cell_(negative_if_imaginary)_by_r²SCAN+rVV10_in_cm⁻¹": 56, "most_imaginary_phonon_(negative_or_0_if_there_is_none)_by_r²SCAN+rVV10_in_cm⁻¹": null, "top_of_the_phonon_spectrum_by_r²SCAN+rVV10_in_cm⁻¹": 3803, "mean_phonon_frequency_by_r²SCAN+rVV10_in_cm⁻¹": null, "ratio_of_the_lowest_phonon_gap's_upper_edge_to_its_lower_(1_if_there_is_no_gap)_by_r²SCAN+rVV10": null, "zero-point_energy_by_r²SCAN+rVV10_in_meV_per_atom": null, "vibrational_entropy_at_298_K_by_r²SCAN+rVV10_in_J/(K·mol_of_atoms)": null, "harmonic_heat_capacity_at_298_K_by_r²SCAN+rVV10_in_J/(K·mol_of_atoms)": null}, "structure": {"cell": {"a": 3.568, "c": 4.762}, "sites": [["Ca", "1a", 0, 0, 0], ["O", "2d", "1/3", "2/3", 0.2402], ["H", "2d", "1/3", "2/3", 0.4426]], "relaxed_in": "r²SCAN+rVV10", "starting_structure": "a measured one from the Crystallography Open Database"}, "notes_on_the_results": {"notes": ["Harmonic phonons with r²SCAN+rVV10, by frozen waves at 13 distinct wavevectors, interpolated by phonopy from a superlattice that is at least 14 Å across. One more wave was calculated, where the interpolation was imaginary. The LO–TO splitting is from Born charges and ε∞ found by perturbation theory with r²SCAN.", "Stability: not settled. The lowest mode is 56i cm⁻¹ at K. That is within the calculation's noise of zero. The mode's curvature is −0.02 eV/Å², and the noise is put at 0.02, which makes every low frequency unsure, above all a light atom's. It has 60% of its kinetic energy on H and 39% on Ca. H moves furthest.", "At Γ the optical modes are at 260 (×2), 283 (×2), 340 (×2), 351, 380, 720 (×2), 3769 and 3790 cm⁻¹. That is without the field of a longitudinal wave, with which the highest is 3803 cm⁻¹. No mode elsewhere is higher.", "On the zone's boundary, where a wave doubles the cell, the lowest mode at each point is 56 cm⁻¹ at A, 115 cm⁻¹ at L and 118 cm⁻¹ at M.", "The following don't count as values, since they need every mode to be real, which is in doubt. With every imaginary mode, which is 0.1% of all, taken as a real one of the same size, the sums over the zone give a mean frequency of 811 cm⁻¹, a zero-point energy of 150.9 meV per atom, and at 298 K an entropy of 16.7 and a heat capacity of 16.7 J/(K·mol of atoms). The lowest gap in the spectrum runs from 384 to 460 cm⁻¹.", "Dispersion: every mode's frequency in cm⁻¹ along three lines from Γ, in the reciprocal axes of the conventional cell, up to the wave that doubles the primitive cell. A point with * is interpolated. At ζ = 0 the modes have the field of a long wave along that line. A mode with * that lies below the lowest calculated one may be the interpolation's own error.", "Along (ζ, 0, 0), ζ = 0: 0 (×3), 260 (×2), 283, 335, 340, 351, 380, 602, 720 (×2), 3769, 3790; ζ = 1/8*: 36, 53, 94, 253, 269, 288, 326, 327, 343, 383, 593, 728, 731, 3770, 3789; ζ = 1/4: 74, 99, 178, 238, 280, 287, 307, 308, 327, 382, 577, 747, 755, 3770, 3785; ζ = 3/8*: 105, 131, 206, 241, 268, 286, 304, 306, 321, 372, 555, 770, 776, 3771, 3780; ζ = 1/2: 118, 143, 190, 264, 268, 270, 306, 310, 328, 363, 542, 782, 783, 3772, 3779.", "Along (ζ, ζ, 0), ζ = 0: as above; ζ = 1/6*: 79, 133, 191, 232, 271, 286, 300, 314, 328, 378, 581, 713, 793, 3771, 3783; ζ = 1/4: 59, 183, 200, 242, 269, 278, 294, 318, 329, 358, 594, 688, 837, 3772, 3778; ζ = 1/3: 56i, 185, 248 (×2), 270 (×2), 289, 327 (×2), 340, 639 (×2), 855, 3774 (×2); ζ = 1/2: 118, 143, 190, 264, 268, 270, 306, 310, 328, 363, 542, 782, 783, 3772, 3779.", "Along (0, 0, ζ), ζ = 0: 0 (×3), 260 (×2), 283 (×2), 340 (×2), 380, 460, 720 (×2), 3769, 3803; ζ = 1/8*: 22 (×2), 42, 255 (×2), 288 (×2), 344 (×2), 376, 461, 718 (×2), 3769, 3803; ζ = 1/4: 40 (×2), 79, 247 (×2), 295 (×2), 354 (×2), 368, 463, 711 (×2), 3770, 3803; ζ = 3/8*: 52 (×2), 105, 241 (×2), 299 (×2), 359, 366 (×2), 465, 705 (×2), 3770, 3802; ζ = 1/2: 56 (×2), 115, 239 (×2), 300 (×2), 355, 372 (×2), 466, 703 (×2), 3770, 3802."], "on_the_method": {"caveats": ["Stability: not settled.", "The mode's curvature is −0.02 eV/Å², and the noise is put at 0.02, which makes every low frequency unsure, above all a light atom's. It has 60% of its kinetic energy on H and 39% on Ca.", "The following don't count as values, since they need every mode to be real, which is in doubt. With every imaginary mode, which is 0.1% of all, taken as a real one of the same size, the sums over the zone give a mean frequency of 811 cm⁻¹, a zero-point energy of 150.9 meV per atom, and at 298 K an entropy of 16.7 and a heat capacity of 16.7 J/(K·mol of atoms).", "Dispersion: every mode's frequency in cm⁻¹ along three lines from Γ, in the reciprocal axes of the conventional cell, up to the wave that doubles the primitive cell. A point with * is interpolated. At ζ = 0 the modes have the field of a long wave along that line. A mode with * that lies below the lowest calculated one may be the interpolation's own error."]}}, "run_times": {"this_calculation": ["r²SCAN+rVV10 single point, 28 runs: from 5 s (5 atoms, 384 k-points) to 69 s (15 atoms, 80 k-points) on 4 vCPUs (Intel Xeon), summing to 21 min.", "r²SCAN+rVV10 single point, 44 runs (20 atoms, 96 k-points): 23 s to 2.5 min each on 16 vCPUs, summing to 41 min.", "r²SCAN DFPT permittivity and Born charges with their ground state (5 atoms, 240 k-points): 14 s on 4 vCPUs (Intel Xeon).", "phonopy, phonon spectrum and thermal properties from given force constants (5 atoms): 4 s on 4 vCPUs (AMD EPYC).", "phonopy, phonon dispersion from given force constants (5 atoms): 3 s on 4 vCPUs (AMD EPYC).", "Together these used 12 vCPU-hours."]}}